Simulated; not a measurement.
{"formula": "Mg2PdPt5", "space_group": "Pbam", "property": "plasma frequency and Fermi velocity", "method": {"name": "r²SCAN", "program": "The DFT code and BoltzTraP2 26.3.1", "known_error": "In our tests on 28 metals, its plasma frequencies missed the measured ones by 13% in the median and were mostly too high, most of all in the magnets Fe and FeSn, at 1.7 and 2.6 times the measured."}, "notes": ["BoltzTraP2 interpolated the bands from 2608 irreducible k-points. The sums over the Fermi surface are at 300 K, without spin–orbit coupling. The plasma frequency is Drude's, unscreened. All electrons are taken to have one mean free path λ, which isn't calculated. Correlations that make electrons heavier are left out."], "values": {"plasma_frequency_eV": 5.04, "rms_fermi_velocity_1e5_m_per_s": 3.71, "resistivity_times_mean_free_path_1e-16_ohm_m2": 8.15, "lowest_plasma_frequency_eV": 4.73, "highest_plasma_frequency_eV": 5.21, "resistivity_times_mean_free_path_along_best_axis_1e-16_ohm_m2": 7.73, "resistivity_times_mean_free_path_along_worst_axis_1e-16_ohm_m2": 9.03}, "structure": {"cell": {"a": 5.557, "b": 11.108, "c": 3.932}, "sites": [["Mg", "4g", 0.2441, 0.1236, 0], ["Pd", "2b", 0, 0, 0.5], ["Pt", "2d", 0, 0.5, 0.5], ["Pt", "4g", 0.245, 0.3736, 0], ["Pt", "4h", 0.0084, 0.7491, 0.5]], "relaxed_in": "r²SCAN", "starting_structure": "a calculated one from the Alexandria database"}, "ground_state": {"method": "r²SCAN", "program": "dft", "energy_above_hull_meV_per_atom": 1, "magnetic_order": "none"}, "notes_on_the_results": {"notes": ["The plasma frequency is 5.21 eV along a, 5.16 along b and 4.73 along c, with a root mean square of 5.04. On their own k-mesh, these sums have 1.07 states per eV and atom at the Fermi level.", "The resistivity times λ is 7.73 × 10⁻¹⁶ Ω m² along b, 7.81 along a and 9.03 along c, with a harmonic mean of 8.15."]}, "run_times": {"this_property": ["r²SCAN single point with band energies, 13 runs (16 atoms, 180 k-points): from 15 s (bands at 64 k-points) to 55 s (bands at 378 k-points) on 16 vCPUs, summing to 7.2 min.", "BoltzTraP2, band interpolation and Boltzmann transport, 5 runs (16 atoms, 11 bands): from 5 s (64 irreducible k-points) to 50 s (2,608 irreducible k-points) on 4 vCPUs (AMD EPYC), summing to 84 s.", "Together these used 2.0 vCPU-hours."]}}